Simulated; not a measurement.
{"formula": "Rb4PaU3S12", "space_group": "Im-3m", "property": "Bader charges", "method": {"name": "r²SCAN+rVV10, with Bader's analysis of the density", "program": "our DFT code", "known_error": "In our tests on over 100 crystals, our DFT code's and VASP's mean charges of an element differed by 0.01 e in the median, and by about 0.3 e at most, in perchlorates, where our DFT code's match a calculation with all the electrons."}, "notes": ["A Bader charge is not an oxidation state: in a salt it's usually smaller, and in an alloy it also counts how the atoms share the space.", "Our own script averages the atoms' charges, and gives any maximum of the density on a bond between two like atoms of a non-metal or metalloid to those atoms.", "The values leave out spin–orbit coupling.", "The remaining notes are on the crystal's structure and ground state.", "Few compounds of Pa have been made, so a missing competing phase is likelier than usual.", "A partly filled 5f shell has several states in r²SCAN, and a calculation can end in one that is up to 0.1 eV per atom above the lowest, with another gap and another ranking of the magnetic orders.", "The ground state's moments on uranium are the spins alone, without the orbital moments that spin–orbit coupling brings. The real moments on uranium, and their order, may be quite different, or they may vanish.", "r²SCAN puts the filled 5f levels of uranium too high and the empty ones too low, so the real gap may be much wider than r²SCAN's.", "The ground state's band edges weren't searched for again with spin–orbit coupling, so its gap with that may be too wide. The ground state's two gaps alone don't show whether spin–orbit coupling has inverted the bands.", "With spin–orbit coupling a gap in r²SCAN+rVV10 is usually too narrow, unless the bands are inverted, so it needn't be nearer the real one than the gap without.", "r²SCAN+rVV10 can choose the wrong magnetic order, or give one to a crystal that really has none."], "caution": "The crystal's structure or ground state is in some doubt; see the notes after the results.", "structure": {"cell": {"a": 10.399}, "sites": [["Rb", "8c", 0.25, 0.25, 0.25], ["Pa", "2a", 0, 0, 0], ["U", "6b", 0, 0.5, 0.5], ["S", "12d", 0.25, 0, 0.5], ["S", "12e", 0.2511, 0, 0]], "relaxed_in": "r²SCAN+rVV10", "starting_structure": "a calculated one from the Alexandria database"}, "values": {"mean_charges_e": {"Rb": 0.85, "Pa": 2.33, "U": 2.17, "S": -1.02}, "mean_basin_volumes_Å3": {"Rb": 27.9, "Pa": 18.4, "U": 18.2, "S": 31.5}}, "ground_state": {"method": "r²SCAN+rVV10", "program": "our DFT code", "energy_above_hull_meV_per_atom": 1, "magnetic_order": "antiferromagnetic", "kind_of_order_is_decided_in_this_method": false}, "notes_on_the_results": {"notes": ["The remaining notes are on the crystal's structure and ground state.", "Its orders lie further apart than couplings of spins could put them, mostly by their fillings of the 5f orbitals, so the order is in doubt."]}, "run_times": {"this_property": ["Our DFT code, r²SCAN+rVV10 single point with Bader charges (40 atoms, 32 k-points, spin-polarised): 54 s on 16 vCPUs (AMD EPYC)."]}}